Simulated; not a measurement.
{"formula": "Mg2InSbN4", "space_group": "Pmn2_1", "property": "point defect", "of": {"defect": "Sb vacancy"}, "method": {"name": "DD-RSH-CAM supercell at one k-point, with the atoms held where r²SCAN left them after a search in PBEsol, and corrected for its size", "program": "VASP 6.6.1, with our DFT code for the band gap and the permittivities, and pydefect 0.10.1 for the correction", "known_error": "This sort of defect wasn't checked systematically, but donors' levels deeper than 0.1 eV were 0.4 eV from measured ones on average, and anion vacancies' 0.2 eV."}, "notes": ["Charges from +3 to −5 were calculated, in a supercell of 64 atoms whose images lie 10.6 Å apart. There, at one mean-value k-point, away from Γ, VASP relaxed 70 defect structures with PBEsol, and then, with r²SCAN, the best at each charge that the defect held. A relaxation stops, often at its first step in the second functional, once it is predicted to gain under 4 meV more in the first or 8 meV in the second, and that gain is counted. One that runs out of steps may have up to 50 meV left. The size correction (after Kumagai and Oba) uses a static permittivity of 8.4 to 10.4 by axis.", "At a charge of −3 or above, the vacancy's holes can bond the anions around it in many ways. So further starting structures brought those anions together, or moved one towards the empty site. The most promising new structures, if any, were also relaxed in r²SCAN, and count where it finds them clearly lower. A still lower one isn't ruled out.", "A shallow level's depth isn't the hybrid's own, since the model takes its mass and permittivity from the study in r²SCAN.", "The remaining notes are on the crystal's structure and ground state.", "The gap in r²SCAN is typically 20 to 30% too narrow, by our tests."], "caution": "Some of these results are doubtful; see the notes after them.", "structure": {"cell": {"a": 6.831, "b": 5.943, "c": 5.486}, "sites": [["Mg", "4b", 0.2492, 0.167, 0], ["In", "2a", 0, 0.3351, 0.4989], ["Sb", "2a", 0, 0.6701, 0.9952], ["N", "2a", 0, 0.349, 0.1022], ["N", "2a", 0, 0.6779, 0.632], ["N", "4b", 0.2355, 0.8337, 0.1177]], "relaxed_in": "r²SCAN", "starting_structure": "a calculated one from the Alexandria database"}, "values": {"host_band_gap_eV": 2.7, "stable_charges": [3, 2, 1, 0], "further_charges_may_be_stable": true, "transition_levels": [{"charges": "+3/+2", "above_valence_band_eV": 1.45, "below_conduction_band_eV": 1.24}, {"charges": "+2/+1", "above_valence_band_eV": 1.75, "below_conduction_band_eV": 0.95}, {"charges": "+1/0", "above_valence_band_eV": 2.67, "below_conduction_band_eV": 0.03, "kind": "shallow donor"}]}, "ground_state": {"method": "r²SCAN", "program": "our DFT code", "energy_above_hull_meV_per_atom": 7, "magnetic_order": "none"}, "notes_on_the_results": {"notes": ["VASP then ran DD-RSH-CAM on six of the defect's structures and on the perfect cell, with the atoms held. Those are the states that were stable in r²SCAN or might become so, and the hybrid hasn't tested any other charge. The valence-band top is the perfect cell's highest level, moved by r²SCAN's step from its k-point to the true top, and the gap of 2.7 eV is DD-RSH-CAM's by our DFT code. These values leave out spin–orbit coupling, which hardly changes the ground state's gap. DD-RSH-CAM's share of exact exchange falls from 100% at short range to 18% at long range, which is the inverse of the crystal's electronic permittivity, and is half way between at 0.4 Å.", "As the Fermi level rises through the gap, the defect's charge goes from +3 to +2, then +1, then 0. (+3/+2) lies 1.45 eV above the valence-band top and 1.24 eV below the conduction-band bottom. (+2/+1) lies 1.75 eV above the valence-band top and 0.95 eV below the conduction-band bottom. (+1/0) is shallow: no deeper state of its electron was found, and a hydrogen-like model with a calculated band mass of 0.18 free-electron masses binds it by roughly 0.028 eV. No negative state was found to be stable in the gap (but no starting structure put a second electron into the first one's distortion).", "Counting from the valence-band top, the study from r²SCAN's energies, in HSE06's gap of 2.2 eV, has (+3/+2) at 0.97 eV; (+2/+1) at 1.29 eV; (+1/0) at 2.06 eV. That puts (+3/+2) 1.27 eV, (+2/+1) 0.95 eV and (+1/0) 0.19 eV below HSE06's conduction-band bottom. That study's energy at a charge of 0 isn't plain r²SCAN's, whose self-interaction tends to spread a carrier. The trapped electron's energy is taken from its orbital, as calculated in the same structure without that carrier. Not all of that study's levels are settled.", "At a charge of +1, one N atom nearby moves 2.7 Å, into the empty site, and then has 3 N at 1.35 to 1.42 Å. At a charge of +2, with one unpaired electron and 34% of the atoms' spin on one In, one N atom nearby moves 2.6 Å, into the empty site, and then has 3 N at 1.36 to 1.40 Å. At a charge of +3, one N atom nearby moves 2.6 Å, into the empty site, and then has 3 N at 1.35 to 1.40 Å.", "At a charge of −1, DD-RSH-CAM leaves a force of 1.0 eV/Å, net of any in the perfect cell, on an atom of a localised state that misses being stable by 0.06 eV, so that state might gain up to some tenths of an eV by relaxing.", "At a charge of +1, +2 and +3 it has in effect become N on Sb's site beside a vacancy of N. No barrier to that change was calculated, so a plain vacancy may persist, with other levels. Only the nearest neighbours are listed, so longer bonds may be left out."]}, "run_times": {"this_property": ["Our DFT code, r²SCAN DFPT permittivity and Born charges with their ground state (16 atoms, 72 k-points, 336-point k-mesh for the density and further k-points of its own for the field's response): 92 s on 16 vCPUs (AMD EPYC).", "Our DFT code, RPA@r²SCAN dielectric matrix at one q-point with its ground state (16 atoms, 2 k-points, 929 empty bands, 150 eV screening cutoff): 16 s on 16 vCPUs (AMD EPYC).", "Our DFT code, DD-RSH-CAM single point (16 atoms, 54 k-points): 46 s on 16 vCPUs (AMD EPYC).", "Our DFT code, r²SCAN single point (16 atoms, 48 k-points): 11 s on 4 vCPUs (AMD EPYC).", "Our DFT code, HSE06 single point (16 atoms, 54 k-points): 61 s on 16 vCPUs (AMD EPYC).", "Our DFT code, r²SCAN single point with band energies (16 atoms, 108 k-points, bands at 4 k-points): 18 s on 4 vCPUs (AMD EPYC).", "Our DFT code, r²SCAN DFPT Γ-point phonons, permittivity and Born charges with their ground state (16 atoms, 72 k-points, 336-point k-mesh for the density and further k-points of its own for the field's response): 2.9 min on 16 vCPUs (AMD EPYC).", "pydefect, finite-size charge corrections, 90 runs: 2 to 4 s each on 4 vCPUs, summing to 3.3 min.", "Its runs, timed or not, include those on the perfect crystal, and the semilocal search for the defect's structures."]}}